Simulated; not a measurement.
{"formula": "YSc4Se5", "space_group": "Immm", "property": "Bader charges", "method": {"name": "r²SCAN, with Bader's analysis of the density", "program": "our DFT code", "known_error": "In our tests on over 100 crystals, our DFT code's and VASP's mean charges of an element differed by 0.01 e in the median, and by about 0.3 e at most, in perchlorates, where our DFT code's match a calculation with all the electrons."}, "notes": ["Sites are numbered by element in the order of the structure's list, and are given only where an element's atoms differ by 0.05 e or more.", "A Bader charge is not an oxidation state: in a salt it's usually smaller, and in an alloy it also counts how the atoms share the space.", "Our own script averages the atoms' charges, and gives any maximum of the density on a bond between two like atoms of a non-metal or metalloid to those atoms.", "Electrons between the atoms, as in an electride, count as an atom's unless the density has a maximum there."], "structure": {"cell": {"a": 3.9, "b": 5.542, "c": 19.527}, "sites": [["Y", "2a", 0, 0, 0], ["Sc", "4i", 0, 0, 0.2034], ["Sc", "4i", 0, 0, 0.4001], ["Se", "2d", 0.5, 0, 0.5], ["Se", "4j", 0.5, 0, 0.1063], ["Se", "4j", 0.5, 0, 0.3013]], "relaxed_in": "r²SCAN", "starting_structure": "a calculated one from the Alexandria database"}, "values": {"mean_charges_e": {"Y": 1.69, "Sc": 1.57, "Se": -1.6}, "charges_of_unlike_sites_e": {"Se1": -1.64, "Se2": -1.59, "Se3": -1.58}, "mean_basin_volumes_Å3": {"Y": 15.3, "Sc": 11.8, "Se": 29.7}}, "ground_state": {"method": "r²SCAN", "program": "our DFT code", "energy_above_hull_meV_per_atom": 38, "magnetic_order": "none"}, "run_times": {"this_property": ["Our DFT code, r²SCAN single point with Bader charges (10 atoms, 405 k-points): 31 s on 4 vCPUs (AMD EPYC)."]}}